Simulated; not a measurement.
{"material": "amorphous As₂₃Sb₆Te₇₁", "family": "chalcogenide glasses", "design": {"Ge": 0, "As": 23, "Sb": 6, "Si": 0, "Ga": 0, "chalcogens": {"Te": 100}}, "nominal_atomic_percent": {"As": 23, "Sb": 6, "Te": 71.0}, "method": "One small cell of this glass, which a learned potential quenched from the melt. r²SCAN-D3 in the DFT code relaxed the atoms without spin, in a cell whose volume the potential had set, and HSE06 was run on the result. A gap lies between a cell's highest filled and lowest empty levels at Γ. The gap without tail states leaves about four orbitals per hundred atoms out of each band. The formation energy is from the elements' crystals, with no correction. The quench is many orders of magnitude faster than any real melt's, and the glass has no hydrogen or pores, so a deposited film may be denser or lighter. This composition may crystallise or unmix when it is really melted. In tests r²SCAN-D3 lowered the potential's resting cells by 20 to 75 meV/atom, so the potential's structures are approximate. No glass with Sb and without Ge was compared with measurements. In such selenides this potential has given Sb four Se at 2.72 Å, where measured Ge–Ga–Sb–Se glasses have three at 2.58 Å, so this network may be its artefact.", "check_against_measurements": "None of these values has been checked against measurements.", "atoms_in_the_cell": {"As": 19, "Sb": 5, "Te": 58}, "shows_crystalline_order": false, "formation_energy_ev_per_atom": 0.108, "r2scan_gap_ev": 0.293, "r2scan_gap_without_tail_states_ev": 0.877, "hse06_gap_ev": 0.412, "hse06_gap_without_tail_states_ev": 1.163, "relaxation": {"converged": true, "steps": 24, "energy_change_ev": -3.607, "largest_force_left_ev_per_angstrom": 0.062}, "structure_from_the_learned_potential": {"cubic_cell_side_angstrom": 14.013, "positions_angstrom": {"As": [[4.844, 12.343, 3.858], [7.653, 4.641, 5.796], [8.498, 2.238, 8.601], [13.389, 13.345, 9.407], [1.968, 7.708, 0.965], [2.433, 4.709, 8.901], [2.279, 7.312, 4.904], [8.362, 9.838, 10.892], [11.18, 0.333, 3.867], [5.952, 4.855, 0.974], [7.331, 11.003, 1.246], [6.334, 7.318, 1.188], [5.172, 12.246, 1.415], [5.83, 0.657, 1.472], [5.198, 0.799, 3.928], [2.432, 4.292, 2.322], [8.615, 12.006, 3.102], [12.027, 8.444, 9.997], [6.74, 2.571, 6.872]], "Sb": [[6.466, 12.67, 7.493], [2.353, 1.648, 3.254], [5.409, 6.686, 11.284], [9.524, 2.685, 13.691], [2.165, 12.009, 6.616]], "Te": [[2.791, 13.526, 11.324], [9.69, 8.942, 13.008], [8.1, 6.661, 13.217], [3.691, 8.319, 2.869], [13.612, 9.402, 8.114], [8.132, 8.69, 6.96], [8.067, 7.369, 3.153], [11.768, 6.356, 0.678], [1.355, 11.583, 9.829], [9.893, 4.641, 11.592], [14.009, 12.395, 0.609], [12.388, 7.882, 6.085], [13.733, 13.93, 6.79], [9.898, 13.931, 1.612], [3.899, 5.398, 13.355], [11.233, 3.115, 5.98], [12.238, 11.649, 12.582], [6.903, 2.169, 12.976], [13.63, 1.129, 0.272], [7.62, 0.852, 5.063], [8.768, 4.088, 2.392], [4.848, 4.424, 3.363], [6.366, 4.237, 10.044], [0.39, 9.24, 4.606], [10.678, 10.374, 2.693], [8.256, 12.448, 13.212], [9.777, 5.068, 7.369], [10.315, 11.336, 9.841], [12.366, 11.987, 4.187], [11.241, 5.105, 3.125], [3.924, 2.981, 10.253], [3.671, 4.434, 6.56], [5.673, 12.28, 11.932], [13.67, 4.513, 13.87], [8.664, 7.557, 9.517], [4.008, 9.66, 6.633], [5.174, 10.551, 8.986], [3.402, 1.175, 0.591], [10.641, 0.67, 11.802], [5.924, 6.396, 6.761], [6.95, 9.655, 4.242], [0.719, 5.384, 3.945], [2.203, 12.427, 3.673], [0.658, 1.347, 10.534], [10.391, 0.803, 7.388], [2.508, 9.644, 13.219], [0.84, 5.949, 11.754], [11.872, 2.783, 10.499], [1.652, 2.146, 6.394], [5.227, 9.55, 12.872], [13.298, 9.055, 12.28], [13.245, 1.826, 2.93], [13.834, 9.085, 1.772], [3.913, 0.122, 7.241], [3.151, 7.182, 9.514], [12.913, 5.918, 9.722], [7.16, 0.221, 9.729], [9.485, 11.231, 7.178]]}}, "structure_relaxed_by_dft": {"cubic_cell_side_angstrom": 14.013, "positions_angstrom": {"As": [[4.652, 12.684, 3.911], [7.368, 4.566, 5.828], [8.467, 2.226, 8.444], [13.845, 13.188, 9.838], [1.721, 7.306, 0.827], [2.619, 4.485, 9.177], [2.114, 7.432, 4.851], [8.528, 10.319, 10.413], [11.721, 0.672, 3.724], [6.27, 4.937, 1.439], [7.14, 11.375, 1.419], [6.691, 7.392, 1.486], [5.07, 12.687, 1.469], [5.752, 1.044, 1.601], [5.019, 1.119, 3.993], [2.43, 4.487, 2.452], [8.451, 12.073, 3.346], [12.223, 8.274, 9.669], [6.535, 2.502, 6.905]], "Sb": [[6.742, 12.412, 7.44], [2.177, 1.834, 3.109], [5.534, 6.921, 11.628], [9.764, 2.69, 13.648], [1.976, 12.006, 6.51]], "Te": [[3.429, 13.406, 11.398], [8.887, 9.848, 12.979], [8.238, 6.814, 13.427], [3.327, 8.267, 2.65], [0.22, 9.276, 8.303], [7.705, 8.183, 7.279], [8.193, 7.838, 3.598], [11.614, 6.14, 0.637], [2.021, 11.577, 9.653], [10.044, 4.676, 11.337], [0.659, 12.224, 13.403], [12.477, 8.58, 6.219], [13.377, 13.606, 7.326], [10.071, 0.029, 1.314], [3.968, 5.631, 13.569], [11.306, 2.716, 5.688], [12.016, 11.229, 13.024], [7.072, 2.348, 12.829], [0.254, 1.043, 13.208], [7.498, 0.81, 5.138], [8.53, 3.753, 2.698], [4.833, 4.673, 3.663], [6.835, 4.112, 10.538], [0.476, 9.501, 4.494], [10.506, 10.527, 2.857], [8.333, 12.814, 13.438], [9.777, 4.869, 6.918], [10.812, 11.31, 9.373], [12.215, 12.201, 4.355], [10.696, 5.319, 3.246], [4.269, 2.862, 10.391], [3.374, 4.256, 6.66], [5.523, 11.727, 11.815], [13.488, 4.246, 13.645], [8.716, 7.794, 9.834], [3.874, 9.823, 6.497], [5.107, 10.458, 8.937], [3.38, 1.664, 0.486], [10.902, 0.754, 11.793], [5.948, 5.948, 7.624], [6.693, 10.097, 4.286], [0.654, 5.343, 4.163], [2.038, 12.541, 3.576], [1.039, 1.441, 10.489], [10.124, 0.621, 7.108], [1.893, 9.219, 12.863], [0.906, 5.648, 11.632], [11.462, 2.742, 9.955], [1.61, 2.013, 6.736], [4.756, 9.407, 13.3], [12.815, 8.673, 12.29], [13.463, 1.89, 2.207], [13.154, 8.097, 2.004], [3.739, 0.172, 7.078], [3.286, 7.0, 9.64], [13.27, 5.809, 9.408], [7.514, 0.002, 9.614], [9.354, 10.94, 7.046]]}}, "run_times": ["a learned potential's quench at 0.5 K/ps in LAMMPS, 4 melts to a run, 4 runs (400 atoms): 4,261 to 4,460 s each on 4 vCPUs (AMD EPYC, Intel Xeon).", "a learned potential's quench of 6 small cells in LAMMPS (82 atoms): 195 s on 4 vCPUs (AMD EPYC).", "r²SCAN-D3 relaxation, 6 runs (82 to 83 atoms): 242 to 472 s each on 16 vCPUs (AMD EPYC).", "r²SCAN-D3 single point, 6 runs (82 to 83 atoms): 11 to 26 s each on 16 vCPUs (AMD EPYC, Intel Xeon).", "HSE06 single point, 6 runs (82 to 83 atoms): 37 to 85 s each on 16 vCPUs (AMD EPYC, Intel Xeon)."]}